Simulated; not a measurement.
{"formula": "CsRbAl2Br8", "space_group": "R-3", "property": "band gap", "method": {"name": "HSE06, without phonons or spin–orbit coupling, but for the values that name the coupling", "program": "dft"}, "notes": ["The change that spin–orbit coupling makes to the gap is from HSE06 made self-consistent with it."], "structure": {"cell": {"a": 7.122, "c": 29.514}, "sites": [["Cs", "3a", 0, 0, 0], ["Rb", "3b", 0, 0, 0.5], ["Al", "6c", 0, 0, 0.258], ["Br", "6c", 0, 0, 0.3361], ["Br", "18f", -0.0003, 0.4024, 0.4354]], "relaxed_in": "r²SCAN+rVV10", "starting_structure": "a calculated one from the Alexandria database"}, "values": {"band_gap_eV": 5.69, "gap_type": "direct", "valence_top_at": "Γ", "conduction_bottom_at": "Γ", "least_direct_gap_eV": 5.69, "band_gap_with_spin_orbit_eV": 5.57, "least_direct_gap_with_spin_orbit_eV": 5.57}, "ground_state": {"method": "r²SCAN+rVV10", "program": "dft", "energy_above_hull_meV_per_atom": 7, "band_gap_eV": 5.06, "magnetic_order": "none"}, "notes_on_the_results": {"on_the_method": {"known_error": "In our tests on ten ionic halides to which it gave 4 to 6 eV, HSE06 was 1.1 to 2.6 eV narrower than the measured band gap."}}, "run_times": {"this_property": ["HSE06 single point with band energies (12 atoms, 16 k-points, bands at 2 k-points): 18 s on 16 vCPUs (Intel Xeon).", "r²SCAN+SOC single point with band energies (12 atoms, 16 k-points, with a search for the band edges over many further k-points): 8 s on 16 vCPUs (Intel Xeon).", "HSE06+SOC single point (12 atoms, 16 k-points): 68 s on 16 vCPUs (Intel Xeon).", "r²SCAN single point, 2 runs (12 atoms): 7 s (81 k-points) and 9 s (25 k-points) on 4 vCPUs.", "r²SCAN single point with band energies (12 atoms, 25 k-points, bands at 50 k-points): 10 s on 16 vCPUs (Intel Xeon).", "r²SCAN single point with band energies (12 atoms, 25 k-points, bands at 3 k-points): 7 s on 4 vCPUs (Intel Xeon).", "Together these used 29 vCPU-minutes."]}}